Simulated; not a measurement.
{"formula": "C10H14Cl3NO5", "space_group": "P2_1", "property": "relaxed structure and formation energy", "method": {"name": "r²SCAN+rVV10", "program": "dft", "known_error": "On molecular and organic crystals with hydrogen in our tests, none with a Hubbard U, it put 14 formation energies 0.1 eV per atom below their measured enthalpies, and made volumes 5% too small, on average. Its competing phases and elements may have used any of our builds. Put on one zero, their energies agreed within 0.13 meV per atom in nine of ten, but about one magnetic run in fifty ended in another state."}, "notes": ["The hull is built from a list of measured and predicted phases of these elements, in the same method. Most of those were relaxed by a learned potential and then loosely by DFT, which in a few left the potential's cell as it was.", "The formation energy leaves out zero-point energy, which matters with so much hydrogen, and in our tests those of compounds rich in N–H bonds lay 0.06 to 0.19 eV per atom below their measured enthalpies.", "The cohesive energy is relative to free atoms, and not to free molecules.", "An organic compound can lie far above the hull and still keep, since its bonds change only over high barriers.", "The groups are judged by their atoms' distances, and leave out bonds to metals.", "A label such as C1 counts that element's sites, in the structure's order.", "The formation energy is relative to graphite, H₂ molecules, O₂ molecules, N₂ molecules and Cl₂ molecules.", "Our list of phases has no other structure of this formula, so none was compared.", "In a crystal of molecules, the gap in r²SCAN+rVV10 was typically 35 to 45% narrower than by G₀W₀ in our tests."], "structure": {"cell": {"a": 5.78, "b": 12.593, "c": 9.347, "beta": 104.82}, "sites": [["C", "2a", 0.0251, 0, 0.2466], ["C", "2a", 0.2656, 0.6899, 0.3345], ["C", "2a", 0.2783, 0.5132, 0.218], ["C", "2a", 0.3136, 0.2604, 0.5665], ["C", "2a", 0.3204, 0.5749, 0.3638], ["C", "2a", 0.3421, 0.8802, 0.3239], ["C", "2a", 0.4144, 0.8935, 0.7641], ["C", "2a", 0.4239, 0.7699, 0.363], ["C", "2a", 0.4215, 0.7941, 0.8686], ["C", "2a", 0.4353, 0.5491, 0.1194], ["H", "2a", 0.0782, 0.0294, 0.15], ["H", "2a", 0.1006, 0.0505, 0.3418], ["H", "2a", 0.0871, 0.5137, 0.1625], ["H", "2a", 0.0787, 0.7075, 0.2835], ["H", "2a", 0.0918, 0.9224, 0.6216], ["H", "2a", 0.1682, 0.4965, 0.7736], ["H", "2a", 0.2115, 0.3045, 0.6303], ["H", "2a", 0.2141, 0.8059, 0.5916], ["H", "2a", 0.2688, 0.4984, 0.5329], ["H", "2a", 0.2515, 0.1785, 0.5568], ["H", "2a", 0.272, 0.2961, 0.4559], ["H", "2a", 0.3519, 0.5352, 0.0026], ["H", "2a", 0.4913, 0.6317, 0.1361], ["H", "2a", 0.5062, 0.5626, 0.4255], ["O", "2a", 0.1058, 0.8923, 0.2778], ["O", "2a", 0.1651, 0.5333, 0.4469], ["O", "2a", 0.348, 0.4047, 0.2476], ["O", "2a", 0.3553, 0.9843, 0.8329], ["O", "2a", 0.4793, 0.9551, 0.3308], ["N", "2a", 0.246, 0.8822, 0.625], ["Cl", "2a", 0.1381, 0.7777, 0.9063], ["Cl", "2a", 0.3567, 0.3134, 0.9609], ["Cl", "2a", 0.4944, 0.6779, 0.78]], "relaxed_in": "r²SCAN+rVV10", "before_relaxation": {"source": "a measured one from the Crystallography Open Database", "space_group": "P2_1", "cell": {"a": 5.849, "b": 12.646, "c": 9.566, "beta": 104.76}, "sites": [["C", "2a", 0.0251, 0, 0.2496], ["C", "2a", 0.2695, 0.6914, 0.3334], ["C", "2a", 0.2798, 0.5161, 0.2191], ["C", "2a", 0.3168, 0.2619, 0.5683], ["C", "2a", 0.3237, 0.5769, 0.3614], ["C", "2a", 0.3418, 0.8818, 0.3236], ["C", "2a", 0.4173, 0.8956, 0.7656], ["C", "2a", 0.4228, 0.7707, 0.3619], ["C", "2a", 0.4229, 0.7977, 0.8659], ["C", "2a", 0.433, 0.5514, 0.1218], ["H", "2a", 0.082, 0.0284, 0.1693], ["H", "2a", 0.0853, 0.0436, 0.3359], ["H", "2a", 0.1091, 0.5208, 0.166], ["H", "2a", 0.1091, 0.7093, 0.2909], ["H", "2a", 0.121, 0.9116, 0.628], ["H", "2a", 0.1481, 0.5009, 0.7763], ["H", "2a", 0.2282, 0.2999, 0.6268], ["H", "2a", 0.236, 0.8206, 0.599], ["H", "2a", 0.2494, 0.5076, 0.519], ["H", "2a", 0.2704, 0.1872, 0.5615], ["H", "2a", 0.282, 0.2928, 0.4712], ["H", "2a", 0.3518, 0.5398, 0.0188], ["H", "2a", 0.4745, 0.6272, 0.1367], ["H", "2a", 0.492, 0.568, 0.4174], ["O", "2a", 0.1078, 0.8927, 0.2791], ["O", "2a", 0.1689, 0.5355, 0.4426], ["O", "2a", 0.3476, 0.4069, 0.2463], ["O", "2a", 0.3602, 0.9859, 0.8345], ["O", "2a", 0.4762, 0.956, 0.3318], ["N", "2a", 0.2535, 0.886, 0.6287], ["Cl", "2a", 0.1427, 0.7814, 0.9018], ["Cl", "2a", 0.3619, 0.315, 0.967], ["Cl", "2a", 0.4936, 0.6819, 0.7813]]}}, "values": {"formation_energy_eV_per_atom": -0.384, "energy_above_hull_meV_per_atom": 300, "cohesive_energy_eV_per_atom": 4.41, "band_gap_eV": 3.7, "gap_is_direct": true, "least_direct_gap_eV": 3.7, "density_g_per_cm3": 1.69, "volume_Å3_per_atom": 9.97, "magnetic_order": "none", "covalent_groups_of_non_metals_per_formula_unit": {"C10H14Cl3NO5": 1}, "dimensions_of_bonding": 0, "is_polar": true, "nearest_neighbours_Å": {"H–O": 0.98, "H–N": 1.01, "C–H": 1.09, "C–O": 1.22, "C–C": 1.34, "C–Cl": 1.77}, "neighbours": {"C1": "3 H at 1.09 Å and 1 O at 1.44 Å", "C2": "1 H at 1.09 Å and 2 C at 1.34 and 1.49 Å (C–C–C 126°)", "C3 and C5": "1 H at 1.09 Å, 1 O at 1.43 Å and 2 C at 1.49 to 1.53 Å", "C4": "3 H (2 at 1.09 and 1 at 1.10 Å) and 1 C at 1.50 Å", "C6": "2 O at 1.22 and 1.33 Å (122° apart) and 1 C at 1.48 Å", "C7": "2 O at 1.40 and 1.41 Å, 1 N at 1.42 Å and 1 C at 1.58 Å", "C8": "3 C (1 at 1.34, 1 at 1.48 and 1 at 1.50 Å)", "C9": "1 C at 1.58 Å and 3 Cl (1 at 1.77, 1 at 1.78 and 1 at 1.79 Å)", "C10": "2 H at 1.09 Å (110° apart), 1 O at 1.43 Å and 1 C at 1.52 Å (O–C–C 103°)", "H1, H2, H3, H4, H6, H7, H10, H11, H12, H13 and H14": "1 C at 1.09 to 1.10 Å", "H5": "1 N at 1.02 Å, facing 1 O at 2.02 Å (N–H···O 157°)", "H8": "1 N at 1.01 Å, facing 1 Cl at 2.62 Å (N–H···Cl 110°)", "H9": "1 O at 0.98 Å, facing 1 O at 1.76 Å (O–H···O 163°)", "O1, O3 and O4": "2 C at 1.33 to 1.44 Å (108 to 115° apart)", "O2": "1 H at 0.98 Å and 1 C at 1.43 Å", "O5": "1 C at 1.22 Å", "N": "2 H at 1.01 and 1.02 Å (112° apart) and 1 C at 1.42 Å", "Cl1, Cl2 and Cl3": "1 C at 1.77 to 1.79 Å"}, "lowest_mixture_of_other_formulas": [{"formula": "(H3O)Cl·2H2O", "space_group": "Cc", "share_of_atoms": 0.333, "formation_energy_eV_per_atom": -1.036, "structure_is_from": "the Materials Project"}, {"formula": "C", "share_of_atoms": 0.288}, {"formula": "NH4Cl", "space_group": "P-43m", "share_of_atoms": 0.182, "formation_energy_eV_per_atom": -0.706, "structure_is_from": "the Materials Project"}, {"formula": "(H3O)Cl", "space_group": "R3m", "share_of_atoms": 0.151, "formation_energy_eV_per_atom": -0.969, "structure_is_from": "the Materials Project"}, {"formula": "CO2", "space_group": "Pa-3", "share_of_atoms": 0.045, "formation_energy_eV_per_atom": -1.384, "structure_is_from": "the Materials Project"}], "energy_above_that_mixture_meV_per_atom": 300}, "measured": ["Measured at 90 K: a = 5.849 Å, b = 12.646 Å, c = 9.566 Å and β = 104.76° (Oishi et al., Acta Crystallographica E, 2017; COD 2242131). The relaxed volume is 3.9% smaller. In the measured cell, the relaxed fractional coordinates put every atom but H within 0.06 Å of its measured place, and every H within 0.24 Å. A measured place of H is often rough, above all where it was found with X-rays, which hardly see H and put it too near the atom that it is bonded to."], "notes_on_the_results": {"notes": ["DFT reaches this structure both by itself and after a learned potential has taken the relaxation's first steps. No distortion of lower symmetry was looked for, except any that an order of spins or orbitals brings, so the crystal may be unstable against one.", "The strongest bonds, judged by their lengths, form separate C₁₀H₁₄O₅NCl₃ groups, and the shortest contact between those is H–O at 1.76 Å. Between atoms other than H it is O–O at 2.71 Å.", "No moments survive from a start with parallel spins.", "The band gap is direct, at the zone-boundary point k = (0.5, 0, 0). Here k is in the reciprocal axes of the conventional cell."]}, "run_times": {"relaxation_and_ground_state": ["The learned potential PET-MAD, first guess at the structure, which DFT may not use (66 atoms): 79 s on 4 vCPUs (AMD EPYC).", "r²SCAN+rVV10 single point, 2 runs (66 atoms, spin-polarised): 19 s (12 k-points) and 64 s (20 k-points) on 16 vCPUs.", "r²SCAN+rVV10 relaxation, 3 runs (66 atoms): from 18 s (12 k-points, 12 steps) to 66 s (12 k-points, 15 steps) on 16 vCPUs, summing to 2.0 min.", "r²SCAN+rVV10 single point with band energies, 3 runs (66 atoms, 20 k-points): from 35 s (bands at 22 k-points) to 51 s (bands at 64 k-points) on 16 vCPUs (Intel Xeon), summing to 2.1 min.", "Together these used 94 vCPU-minutes."]}}